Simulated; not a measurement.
{"material": "amorphous SiO₂/largely crystalline HfO₂ with an oxide layer of 50% Po and 50% Y, at 3.6×10¹⁴ cations/cm²", "family": "thinner and thicker dipole layers between amorphous silica and largely crystalline hafnia", "design": {"dopant": "Y", "codopant": "Po", "share": 50, "cations": 4}, "added_cations_1e14_per_cm2": {"Po": 1.81, "Y": 1.81}, "method": "Learned potentials made this structure. NEP89 quenched the two films, and PET-MAD relaxed them, and then, with every mass set to 25 u, melted the middle of the stack at 5000 K, held it at 3200 K for 4.5 ps, cooled it to 1400 K in 9 ps and then to 100 K, and relaxed it. r²SCAN at 500 eV (PAW, Γ point, dipole correction) then relaxed it for up to 12 steps, towards 0.12 eV/Å. Atoms tagged 0 stayed where the potentials put them, and those tagged 2 moved as one body. The undoped stacks' and crystalline oxides' values were calculated beforehand in the DFT code, with the same PAW files. A threshold shift is the vacuum step of a blank, which is the same stack with a layer of HfO₂, less this stack's. The blank's layer has as many cations as this one. What HSE06 adds to the blank is taken from a blank with eight. No cell was tested for whether bonds still join the silica to the hafnia.", "check_against_measurements": "At this dose the method failed its check. With La, Al and Y, mean shifts from the blank were 0.165 V off, where predicting no shift gives 0.166, though the three came out in the measured order. From the stack with no layer, which wasn't the check's zero, they were 0.05 V off. The measured values were interpolated or scaled from other doses, and the other elements and quantities are unchecked at this one. No measured shift was compared for Po. Measured with Y alone, in other stacks: −0.14 V for 0.1 nm of its oxide, and −0.22 V for 0.7 nm (Zheng et al., IEEE Transactions on Electron Devices, 2022).", "limits": "There is no silicon channel, gate metal or fixed charge, and the layer was put at the interface by hand. The potentials have no explicit long-range electrostatics. PET-MAD's energies favour large dipoles more than r²SCAN's do, so it probably exaggerates differences between layers. The slab's free faces can set its gap. The melt's height is fixed by an assumed volume for each oxide, which the added thickness mostly repeats.", "note": "This is one small glass. Its step scatters from glass to glass by 0.6 to 1.2 V, depending on the layer, so only the mean of many is a prediction. A state's shares are as the DFT code divides it among the atoms, and another division would give other shares.", "zero_of_the_shifts": "The blank only adds HfO₂ to HfO₂, which should shift nothing, yet its vacuum step lies 0.21 ± 0.05 V from that of the stack with no layer, for an unknown cause. So the zero of these shifts is unsure by about that much, and those from the blank were mostly more negative than the measured ones.", "threshold_shift_of_all_cells_V": {"mean": -0.517, "standard_error": 0.073, "cells": 127, "mean_from_the_stack_with_no_layer": -0.297}, "r2SCAN": {"vacuum_step_hafnia_less_silica_eV": -0.581, "slab_gap_eV": 3.494, "highest_filled_state_shares": {"O": 0.95, "Si": 0.0, "Hf": 0.05, "Y": 0.0, "Po": 0.0}, "lowest_empty_state_shares": {"O": 0.49, "Si": 0.01, "Hf": 0.14, "Y": 0.12, "Po": 0.24}, "threshold_shift_V": -1.034, "largest_force_left_eV_per_angstrom": 6.3, "dopants": {"Po": {"effective_coordination_number": 3.31, "oxygen_bond_angstrom": 2.015, "share_of_its_oxygens_on_Si": 0.14, "share_of_its_oxygens_on_Hf": 0.86}, "Y": {"effective_coordination_number": 5.52, "oxygen_bond_angstrom": 2.297, "share_of_its_oxygens_on_Si": 0.23, "share_of_its_oxygens_on_Hf": 0.85}}, "Si_O_Si_bridges": 43, "oxygens_on_one_Si": 10, "O_O_bonds": 0}, "structure_from_the_learned_potentials": {"cell_angstrom": [10.5, 10.5, 28.0], "elements": "O O Si O O O O Si O O O Si O O O Si O Si Si O O O O O O O Si O Si Si O O O Si O O Si O Si O Si O O O O Si O O Si O Si O O O O Si O O Si O O Si Si O O Si Si O Si Si O O O O Hf O O O O O O O O O Hf Hf O Hf Hf O O Hf O Hf O O O Hf O Hf Hf O O O O O O Hf Hf O O O Hf Hf O O Hf O Hf O O Hf O O O Hf O O O O Hf Hf O Hf O O O Hf O O O O Hf Hf Y O Po O O O Po O Y O O", "tags": "10001001100001100100101100100110101011111001100111110011100001001111001122121112221222121112211211212121222122111212121122221221111222112111212111111111111", "positions_angstrom": [[6.418, 9.404, 9.824], [10.329, 9.98, 5.502], [3.38, 1.358, 6.206], [6.757, 5.049, 8.399], [0.793, 9.165, 9.939], [6.169, 8.656, 5.702], [4.841, 9.188, 7.885], [2.923, 8.447, 18.06], [8.301, 4.765, 16.944], [3.032, 5.545, 5.277], [8.821, 7.913, 5.578], [7.364, 7.682, 6.246], [7.902, 3.769, 6.43], [7.799, 7.414, 10.485], [4.57, 0.782, 9.94], [0.332, 0.782, 6.321], [10.494, 8.426, 7.611], [4.74, 1.999, 8.809], [10.331, 9.633, 8.7], [9.469, 2.91, 8.427], [9.108, 4.395, 10.727], [4.723, 3.605, 9.027], [4.54, 6.119, 9.708], [6.062, 1.178, 8.172], [10.488, 4.592, 6.722], [1.016, 7.548, 5.312], [10.161, 3.566, 9.763], [3.54, 8.05, 5.94], [9.413, 3.357, 6.866], [4.072, 6.78, 11.149], [7.656, 3.291, 12.62], [0.295, 0.471, 7.924], [0.326, 2.393, 10.668], [10.304, 8.426, 5.98], [10.195, 6.874, 18.597], [1.853, 0.997, 5.885], [1.917, 9.288, 11.08], [9.64, 6.889, 15.486], [3.504, 4.006, 12.753], [8.817, 2.088, 16.172], [1.472, 1.86, 11.698], [9.912, 2.078, 5.998], [6.963, 6.157, 5.942], [6.412, 4.638, 10.832], [0.797, 4.614, 9.205], [3.625, 4.202, 6.044], [1.872, 6.428, 7.443], [5.104, 6.171, 14.654], [7.662, 8.512, 9.304], [3.091, 8.099, 10.857], [5.584, 4.898, 9.491], [2.168, 0.455, 11.109], [3.558, 1.579, 7.812], [3.666, 2.724, 5.354], [5.012, 3.358, 12.827], [5.461, 10.303, 8.929], [1.626, 7.893, 17.191], [4.324, 0.111, 5.738], [2.386, 6.914, 5.959], [5.187, 4.408, 6.411], [7.48, 7.823, 7.845], [7.058, 7.432, 11.957], [4.714, 9.126, 6.283], [2.556, 3.998, 7.267], [7.373, 8.737, 12.82], [7.789, 4.583, 11.651], [6.379, 2.958, 13.596], [2.633, 3.008, 11.768], [6.7, 4.818, 6.788], [1.29, 4.928, 7.679], [7.735, 5.987, 12.589], [8.834, 9.626, 9.25], [6.444, 5.657, 22.658], [1.194, 8.411, 20.898], [1.539, 5.957, 18.606], [1.186, 5.684, 20.706], [9.83, 1.813, 18.758], [1.569, 9.088, 12.668], [6.034, 6.553, 17.487], [4.698, 8.413, 20.886], [4.697, 0.438, 20.701], [6.445, 0.407, 22.654], [6.371, 1.411, 14.164], [2.942, 5.659, 22.652], [9.947, 9.531, 21.195], [8.193, 1.694, 22.291], [1.75, 0.03, 15.302], [8.193, 6.943, 22.288], [9.92, 3.455, 17.338], [4.188, 8.531, 17.026], [0.985, 4.759, 17.113], [4.694, 1.696, 22.285], [4.693, 3.162, 20.896], [4.762, 5.139, 18.434], [1.125, 2.05, 16.929], [9.944, 8.096, 22.723], [2.911, 4.402, 19.068], [8.158, 0.533, 18.617], [6.442, 8.098, 22.71], [3.63, 7.074, 15.379], [4.694, 6.948, 22.28], [6.666, 3.796, 14.955], [6.442, 2.848, 22.719], [9.746, 4.469, 19.09], [1.19, 3.159, 20.895], [9.941, 5.654, 22.658], [8.2, 8.408, 20.898], [7.284, 10.011, 14.394], [9.939, 4.278, 21.188], [9.941, 2.846, 22.716], [3.402, 5.737, 16.922], [9.928, 9.652, 19.045], [8.219, 5.875, 18.625], [2.941, 4.279, 21.188], [6.852, 8.341, 15.421], [2.948, 8.098, 22.709], [6.266, 8.645, 17.327], [9.948, 0.406, 22.667], [10.485, 1.176, 15.135], [8.144, 7.819, 17.661], [2.942, 2.847, 22.715], [2.947, 9.53, 21.184], [8.2, 0.432, 20.71], [4.695, 5.683, 20.702], [6.649, 9.658, 19.017], [1.192, 1.694, 22.287], [2.949, 0.406, 22.652], [10.262, 10.255, 16.774], [5.449, 7.289, 11.832], [6.576, 4.674, 19.141], [6.715, 2.337, 16.502], [6.444, 4.279, 21.19], [8.191, 3.155, 20.895], [1.191, 6.945, 22.287], [2.585, 9.849, 18.784], [6.868, 0.184, 16.549], [8.192, 5.682, 20.706], [0.826, 0.549, 18.435], [7.158, 2.157, 18.372], [3.128, 7.216, 19.084], [1.19, 0.436, 20.706], [4.937, 3.425, 17.134], [6.451, 9.531, 21.184], [10.046, 8.215, 17.119], [2.769, 3.671, 16.356], [2.885, 3.927, 14.228], [0.168, 5.604, 14.24], [0.911, 1.528, 13.197], [3.944, 8.815, 14.334], [1.894, 6.515, 14.581], [2.885, 10.368, 13.705], [10.438, 3.764, 15.067], [7.062, 6.021, 15.429], [9.126, 10.482, 14.35], [3.473, 5.523, 12.043]]}, "structure_after_r2SCAN": {"cell_angstrom": [10.5, 10.5, 28.0], "elements": "O O Si O O O O Si O O O Si O O O Si O Si Si O O O O O O O Si O Si Si O O O Si O O Si O Si O Si O O O O Si O O Si O Si O O O O Si O O Si O O Si Si O O Si Si O Si Si O O O O Hf O O O O O O O O O Hf Hf O Hf Hf O O Hf O Hf O O O Hf O Hf Hf O O O O O O Hf Hf O O O Hf Hf O O Hf O Hf O O Hf O O O Hf O O O O Hf Hf O Hf O O O Hf O O O O Hf Hf Y O Po O O O Po O Y O O", "tags": "10001001100001100100101100100110101011111001100111110011100001001111001122121112221222121112211211212121222122111212121122221221111222112111212111111111111", "positions_angstrom": [[6.433, 9.404, 9.805], [10.329, 9.98, 5.502], [3.38, 1.358, 6.206], [6.757, 5.049, 8.399], [0.795, 9.175, 9.939], [6.169, 8.656, 5.702], [4.841, 9.188, 7.885], [3.173, 8.362, 17.927], [8.574, 4.694, 16.827], [3.032, 5.545, 5.277], [8.821, 7.913, 5.578], [7.364, 7.682, 6.246], [7.902, 3.769, 6.43], [7.816, 7.375, 10.433], [4.609, 0.798, 9.938], [0.332, 0.782, 6.321], [10.494, 8.426, 7.611], [4.752, 2.0, 8.797], [10.331, 9.633, 8.7], [9.469, 2.91, 8.427], [9.093, 4.366, 10.701], [4.723, 3.605, 9.027], [4.52, 6.118, 9.633], [6.062, 1.175, 8.139], [10.488, 4.592, 6.722], [1.016, 7.548, 5.312], [10.172, 3.571, 9.753], [3.54, 8.05, 5.94], [9.413, 3.357, 6.866], [4.085, 6.798, 11.074], [7.609, 3.298, 12.579], [0.295, 0.471, 7.924], [0.394, 2.424, 10.638], [10.304, 8.426, 5.98], [10.41, 6.9, 18.449], [1.853, 0.997, 5.885], [1.975, 9.309, 11.025], [9.932, 6.791, 15.528], [3.525, 4.072, 12.734], [8.858, 1.831, 16.505], [1.547, 1.858, 11.643], [9.912, 2.078, 5.998], [6.963, 6.157, 5.942], [6.389, 4.674, 10.831], [0.792, 4.638, 9.202], [3.625, 4.202, 6.044], [1.872, 6.428, 7.443], [5.451, 6.17, 14.444], [7.675, 8.506, 9.297], [3.126, 8.113, 10.752], [5.579, 4.9, 9.479], [2.233, 0.471, 11.021], [3.558, 1.579, 7.812], [3.666, 2.724, 5.354], [4.974, 3.47, 12.992], [5.477, 10.307, 8.921], [1.803, 7.889, 17.147], [4.324, 0.111, 5.738], [2.386, 6.914, 5.959], [5.187, 4.408, 6.411], [7.48, 7.823, 7.845], [7.078, 7.417, 11.91], [4.714, 9.126, 6.283], [2.556, 3.998, 7.267], [7.388, 8.761, 12.695], [7.783, 4.59, 11.629], [6.387, 2.965, 13.614], [2.695, 3.033, 11.797], [6.7, 4.818, 6.788], [1.29, 4.928, 7.679], [7.787, 5.997, 12.541], [8.835, 9.632, 9.244], [6.744, 5.622, 22.463], [1.494, 8.376, 20.702], [1.677, 5.923, 18.372], [1.485, 5.648, 20.511], [10.146, 1.802, 18.75], [1.709, 9.088, 12.623], [6.218, 6.574, 17.27], [4.998, 8.377, 20.691], [4.996, 0.402, 20.506], [6.744, 0.371, 22.458], [6.295, 1.381, 13.958], [3.241, 5.623, 22.457], [10.246, 9.495, 21.0], [8.492, 1.658, 22.096], [1.773, -0.009, 15.224], [8.493, 6.907, 22.093], [10.119, 3.322, 17.212], [4.419, 8.481, 16.9], [1.115, 4.94, 16.535], [4.994, 1.66, 22.089], [4.992, 3.126, 20.7], [4.985, 5.318, 18.364], [1.445, 2.042, 16.969], [10.244, 8.06, 22.528], [3.06, 4.347, 18.766], [8.529, 0.564, 18.385], [6.742, 8.063, 22.515], [3.969, 7.02, 15.215], [4.993, 6.912, 22.084], [6.847, 3.695, 14.983], [6.741, 2.812, 22.524], [10.244, 4.527, 18.86], [1.49, 3.123, 20.7], [10.241, 5.618, 22.463], [8.5, 8.372, 20.702], [7.326, 10.083, 14.242], [10.239, 4.242, 20.993], [10.24, 2.81, 22.52], [3.669, 5.671, 16.706], [10.241, 9.614, 18.91], [8.522, 5.874, 18.466], [3.24, 4.244, 20.993], [7.172, 8.35, 15.281], [3.247, 8.062, 22.514], [6.505, 8.683, 17.159], [10.247, 0.37, 22.472], [10.522, 1.272, 15.04], [8.361, 7.761, 17.527], [3.241, 2.812, 22.52], [3.247, 9.495, 20.989], [8.499, 0.396, 20.515], [4.995, 5.647, 20.507], [7.015, 9.62, 18.811], [1.492, 1.659, 22.092], [3.248, 0.371, 22.457], [10.321, 10.281, 16.696], [5.47, 7.273, 11.749], [6.812, 4.734, 18.942], [6.74, 2.251, 16.585], [6.744, 4.244, 20.994], [8.49, 3.119, 20.7], [1.49, 6.909, 22.092], [2.902, 9.758, 18.68], [6.736, 0.163, 16.323], [8.491, 5.647, 20.511], [1.13, 0.507, 18.381], [7.174, 1.991, 18.438], [3.394, 7.053, 18.878], [1.489, 0.4, 20.511], [5.119, 3.353, 17.144], [6.75, 9.495, 20.989], [10.239, 8.217, 16.942], [3.117, 3.496, 16.551], [2.87, 4.046, 14.234], [0.741, 5.228, 14.693], [1.025, 1.481, 13.116], [4.13, 8.925, 14.308], [2.198, 6.632, 14.512], [2.95, 10.344, 13.684], [10.534, 3.099, 15.033], [7.396, 6.025, 15.285], [9.144, 10.67, 14.159], [3.471, 5.56, 12.003]]}, "run_times": ["melt and quench of 2 cells with the learned potential PET-MAD, 64 runs (155 atoms): 2,011 to 4,575 s each on 4 vCPUs (AMD EPYC, Intel Xeon).", "r²SCAN relaxation, 128 runs (155 atoms): 317 to 1,698 s each on 16 vCPUs (AMD EPYC, Intel Xeon).", "HSE06 single point, 4 runs (155 atoms): 602 to 861 s each on 16 vCPUs (AMD EPYC)."]}